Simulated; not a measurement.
{"formula": "CaIn", "space_group": "I4/mmm", "property": "Bader charges", "method": {"name": "r²SCAN, with Bader's analysis of the density", "program": "our DFT code", "known_error": "In our tests on over 100 crystals, our DFT code's and VASP's mean charges of an element differed by 0.01 e in the median, and by about 0.3 e at most, in perchlorates, where our DFT code's match a calculation with all the electrons."}, "notes": ["A Bader charge is not an oxidation state: in a salt it's usually smaller, and in an alloy it also counts how the atoms share the space.", "Our own script averages the atoms' charges, and gives any maximum of the density on a bond between two like atoms of a non-metal or metalloid to those atoms.", "Electrons between the atoms, as in an electride, count as an atom's unless the density has a maximum there."], "values": {"mean_charges_e": {"Ca": 1.3, "In": -1.3}, "mean_basin_volumes_Å3": {"Ca": 15.9, "In": 40.6}}, "structure": {"cell": {"a": 7.36, "c": 8.34}, "sites": [["Ca", "4d", 0, 0.5, 0.25], ["Ca", "4e", 0, 0, 0.2077], ["In", "8h", 0.2822, 0.2822, 0]], "relaxed_in": "r²SCAN", "starting_structure": "a calculated one from the Materials Project"}, "ground_state": {"method": "r²SCAN", "program": "our DFT code", "energy_above_hull_meV_per_atom": 0, "magnetic_order": "none"}, "run_times": {"this_property": ["Our DFT code, r²SCAN single point with Bader charges (8 atoms, 384 k-points): 8 s on 4 vCPUs (AMD EPYC)."]}}